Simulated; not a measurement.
{"formula": "BaAg2SiSe2S2", "space_group": "Fmm2", "property": "effective masses", "method": {"name": "r²SCAN+rVV10 without spin–orbit coupling or phonons, as the bare bands' conductivity masses, averaged over each edge's carriers at 300 K", "program": "The DFT code and BoltzTraP2 26.3.1", "known_error": "In our tests against HSE06 with spin–orbit coupling, r²SCAN's mean masses were 8% off for the electrons of 12 semiconductors and 13% off for the holes of nine, which were mostly too light."}, "notes": ["A carrier's mass is the harmonic mean over directions.", "The distance to the next band is the least at one k-point, among the states within 0.1 eV of the edge.", "Coordinates of k are in the reciprocal axes of the conventional cell.", "The remaining notes are on the crystal's structure and ground state.", "r²SCAN+rVV10 puts Cu's and Ag's filled d levels too high, so such a compound's gap is typically 0.6 to 1.1 eV too narrow, and can close."], "structure": {"cell": {"a": 9.644, "b": 9.908, "c": 8.085}, "sites": [["Ag", "8b", 0.25, 0.25, 0], ["Ba", "4a", 0, 0, 0.2348], ["Si", "4a", 0, 0, 0.7247], ["Se", "8c", 0, 0.1892, 0.8845], ["S", "8d", 0.184, 0, 0.5807]], "relaxed_in": "r²SCAN+rVV10", "starting_structure": "a calculated one from the Open Quantum Materials Database"}, "values": {"electron_mass_mₑ": 0.22, "electron_masses_by_direction_mₑ": {"along b": 0.19, "along a": 0.2, "along c": 0.31}, "electron_density_of_states_mass_mₑ": 0.22, "effective_density_of_conduction_states_at_300_K_per_cm3": 2.6e+18, "conduction_bottom_at": "Γ", "distance_to_the_next_conduction_band_eV": 1.65, "hole_mass_mₑ": 0.49, "hole_masses_by_direction_mₑ": {"along b": 0.41, "along a": 0.44, "along c": 0.72}, "hole_density_of_states_mass_mₑ": 0.49, "effective_density_of_valence_states_at_300_K_per_cm3": 8.6e+18, "valence_top_at": "zone-boundary point k = (0, 0, 1)", "distance_to_the_next_valence_band_eV": 1.22}, "ground_state": {"method": "r²SCAN+rVV10", "program": "dft", "energy_above_hull_meV_per_atom": 15, "magnetic_order": "none"}, "run_times": {"this_property": ["r²SCAN+rVV10 single point with band energies (8 atoms, 4×4×4 k-mesh, bands at 58 k-points): 13 s on 4 vCPUs (AMD EPYC).", "r²SCAN+rVV10 single point with band energies, 5 runs (8 atoms, 4×4×4 k-mesh): from 9 s (bands at 117 k-points) to 14 s (bands at 155 k-points) on 16 vCPUs, summing to 59 s.", "BoltzTraP2, band interpolation and Boltzmann transport (8 atoms, 2 bands, 424 irreducible k-points): 16 s on 4 vCPUs (AMD EPYC).", "Together these used 18 vCPU-minutes."]}}